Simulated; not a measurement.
{"formula": "Gd2IrO6", "space_group": "P2_12_12_1", "property": "refractive index and optical absorption", "method": {"name": "r²SCAN by independent particles, moved to HSE06's gap, without excitons, local fields, phonons or spin–orbit coupling", "program": "dft", "known_error": "We have no test on magnets, and in our tests on 54 other crystals with direct gaps over 1.2 eV, it missed the refractive index measured below the gap by 3% on average."}, "notes": ["Spin–orbit coupling, which is left out, may change the gap and this spectrum.", "The onsets share the error of HSE06's gap. In our one test on a magnet of a 4d or 5d metal HSE06's gap was about 2 eV wider than the measured one, and in 44 magnetic insulators of 3d metals it missed by 0.7 eV on average.", "The remaining notes are on the crystal's structure and ground state.", "With spin–orbit coupling a gap in r²SCAN is usually too narrow, so it needn't be nearer the real one than the gap without.", "The magnetic orders were compared without spin–orbit coupling, which is strong on Ir, and can change which is lowest.", "r²SCAN can choose the wrong magnetic order, or give one to a crystal that really has none."], "caution": "Some of these results are doubtful; see the notes after them.", "values": {"refractive_index_at_long_wavelengths": 2.44, "electronic_permittivity": 5.94, "refractive_index_at_589_nm": 2.86, "refractive_index_at_589_nm_by_polarisation": {"along a": 2.98, "along b": 2.83, "along c": 2.77}, "birefringence_at_long_wavelengths": 0.07, "birefringence_at_589_nm": 0.215, "abbe_number": null, "onset_of_direct_absorption_at_1_per_μm_eV": 2.26, "onset_above_band_gap_eV": 0.04, "onset_of_direct_absorption_at_10_per_μm_eV": 2.36, "direct_absorption_at_589_nm_per_μm": 0, "efficiency_of_an_ideal_solar_cell_0.5_μm_thick_by_direct_absorption_percent": 16.9}, "structure": {"cell": {"a": 5.303, "b": 9.189, "c": 9.9}, "sites": [["Gd", "4a", 0.0232, 0.1022, 0.4652], ["Gd", "4a", 0.0379, 0.2183, 0.8689], ["Ir", "4a", 0.0447, 0.4962, 0.3534], ["O", "4a", 0.0703, 0.8477, 0.0232], ["O", "4a", 0.1597, 0.941, 0.2928], ["O", "4a", 0.1763, 0.6338, 0.8185], ["O", "4a", 0.1846, 0.6404, 0.2374], ["O", "4a", 0.2303, 0.1122, 0.0705], ["O", "4a", 0.2499, 0.589, 0.4956]], "relaxed_in": "r²SCAN", "starting_structure": "a guess, made by putting other elements into another crystal's structure, and relaxing or resizing it with learned potentials"}, "ground_state": {"method": "r²SCAN", "program": "dft", "energy_above_hull_meV_per_atom": 0, "magnetic_order": "antiferromagnetic"}, "notes_on_the_results": {"notes": ["Every transition is moved up by 1.20 eV, which makes the least direct gap 2.23 eV, as in HSE06. That is also its band gap, to within 0.02 eV.", "The transition across r²SCAN's least direct gap is forbidden or nearly so: its Kane energy 2|p|²/m is under 0.01 eV. The first transition at that point whose mean Kane energy is 1 eV or more lies 1.61 eV higher.", "The polarisations' onsets lie close together: their spread, from where one reaches 1 per μm to where all do, is 0.02 eV.", "Up to 9 eV, the mean ε₂, smoothed, has peaks of 5.9 at 2.5 eV, 8.2 at 3.8 eV and 5.0 at 7.6 eV.", "The mean index rises by 0.1302 from 656 to 486 nm, for an Abbe number of 14.3, which doesn't count, since the crystal absorbs at or near those wavelengths.", "Sunlight (AM1.5G) offers 10.3 mA/cm² above the band gap of 2.22 eV, of which a film 500 nm thick on a mirror, with no reflection at its front, absorbs 9.6. With only the radiative loss of a perfect absorber with that gap, a film's efficiency would be 16.9%. That is as uncertain as the absorption near the edge.", "The shift exceeds the gap that it corrects, so the strength of the absorption near the edge is uncertain. Where that absorption is strong, the index is uncertain too, even at long wavelengths. In a magnet one shift for all transitions is crude, and those within an ion's own shell, which colour many such crystals, are missing. Its magnetic order, with its orbitals, has less symmetry than the given structure, and so adds to any difference between polarisations. Domains, or warmth, would average that part out. If p, d or f levels of Ir form a band edge, spin–orbit coupling mixes them, which can brighten a weak or forbidden transition, though not one that parity forbids. r²SCAN misplaces the f levels of Gd, so the transitions from or to them are unreliable.", "The order of its spins splits polarisations that the given structure makes alike, so the spread of the onsets is unsure, and the birefringence may owe something to that order.", "The remaining notes are on the crystal's structure and ground state.", "The ground state's band edges weren't searched for again with spin–orbit coupling, so its gap with that may be too wide.", "Without a U, the gap in r²SCAN of a compound with moments on an open d shell can be several times too narrow."]}, "run_times": {"this_property": ["HSE06 single point with band energies (72 atoms, 4 k-points, bands at 3 k-points, spin-polarised): 3.5 min on 32 vCPUs (AMD EPYC).", "r²SCAN single point with independent-particle optics (72 atoms, 48 k-points, 440 empty bands, spin-polarised): 72 min on 32 vCPUs (AMD EPYC).", "r²SCAN single point with independent-particle optics (72 atoms, 48 k-points, 1 k-point for the optics, 322 empty bands, spin-polarised): 25 min on 16 vCPUs (AMD EPYC).", "Together these used 47 vCPU-hours."]}}